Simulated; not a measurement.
{"capacitor": "A film of polar (Pca2₁) HfO₂ (111), 6 cation planes thick, at the polar bulk's lattice, between N-ended VN(111) electrodes", "model": "It's a periodic stack at 0 K, which starts as one domain with abrupt, coherent interfaces, though the search may move their outermost anions. One slab of the electrode joins the film's top to the next image's bottom, which shorts the capacitor. The cell's area is 44.9 Å², each plane has 4 of the film's cations, and the electrodes are strained onto it. Unless a change is named, the film starts stoichiometric, with each face ending in a whole plane of O, one for each outermost cation. Its polar axis is at about 55° to its normal. Polarisation is counted from the cubic fluorite's, with every O kept between its two planes of cations.", "method": "Plane-wave PAW DFT in VASP 6.6.1 at 520 eV, with 4 irreducible k-points, Gaussian smearing of 0.15 eV and no spin. For each face the learned potential PET-MAD proposed structures, from a basin-hopping search of the registry and the outermost atoms' places, at one orientation of the electrode. Where it found several low ones, they were ranked by three DFT steps each, in a film of 4 cation planes whose middle was held as in the bulk. The whole stack's atoms and its third cell vector were then relaxed in r²SCAN+rVV10, with PET-MAD proposing the steps. Every other method is a single point on that structure. A barrier is the distance from the Fermi level to the film's band edge, extrapolated to its outermost cations along the straight line of the electrostatic potential at its middle's atoms, whose slope is the field. In a polar (001) fluorite that line is fitted with a tail from each face, which falls to 31% a plane, so its field is the one that the middle would have without the faces' distortions. r²SCAN+rVV10's edges are those of a crystal that repeats the film's middle, on a Γ-centred mesh and without spin–orbit coupling. Each other method's edges are those, moved by its difference from r²SCAN+rVV10 in the bulk. r²SCAN+rVV10, PBEsol, LDA and RPBE, whose gaps are too small, are each self-consistent in the whole stack. The values with HSE06's edges keep r²SCAN+rVV10's potential and Fermi level in the stack. The polarisation is the Berry phase of the crystal that repeats the middle, and the displacement field adds the electrons' response to the film's field, by PBEsol's optical permittivity. A layer's offset is null where it lacks a fifth or more of the bulk's anions. A contact is a pair within 1.2 times the sum of its covalent radii, and isn't a bond where anions lie between two metals.", "known_errors": "These ideal interfaces miss our marks against measured ones, which are rough, oxidised and full of defects. Our 52 barriers with HSE06's edges are a mean of 0.6 eV (28%) off, counting three that we couldn't calculate as wholly wrong, and their changes between electrodes 0.47 eV (94%), with 71% of signs right. In GaN the Fermi level always came out too near the valence band, by up to 1.2 eV. In our own tests, HSE06 in the whole stack differed from its edges alone by a mean of 0.15 eV, and by up to 0.7 (25%). An electrode twice as thick moved two stacks' barriers by up to 0.07 eV (3%), and Quantum ESPRESSO matched VASP's PBEsol barriers to a mean of 0.01 eV (under 1%). The barriers' changes on switching also miss our mark. Eight are a mean of 0.7 eV (130%) from measured ones, which is worse than guessing no change. SrRuO₃'s screening length on BaTiO₃ is 2.1 and 3.4 times two measured ones. An electrode twice as thick moved two stacks' changes by 0.05 eV (14 and 10%). Faces of nearly the same energy can have very different barriers, and the search can miss a lower one. Between HfO₂, Hf₀.₅Zr₀.₅O₂ and ZrO₂ on one electrode, beyond the usual shift between those films, 30% of the barriers differed by over 0.25 eV (14% of their mean), and the worst by 2.5 eV, which can reverse the change on switching. So such a difference may come from the face that was found, and not from the film or electrode.", "doubts": ["The electrode is strained by up to 7.3%.", "Some of these results are doubtful; see the notes after them."], "the_film's_bulk": {"lattice": "stress-free", "atoms_in_its_cell": 12, "that_cell's_r²SCAN+rVV10_edges_A": [5.221, 5.012, 5.035], "angles_deg": [90.0, 90.0, 90.0], "gaps_eV": {"r²SCAN+rVV10": 4.95, "LDA": 4.28, "RPBE": 4.54, "TASK": 5.82, "HSE06": 6.12}, "the_polar_phase's_r²SCAN+rVV10_polarisation_across_the_film_uC_per_cm2": 32.0, "its_PBEsol_optical_permittivity": 5.09}, "the_electrodes": {"crystal": "rock-salt VN", "face": "N-ended VN(111)", "r²SCAN+rVV10_bulk_a_b_c_A": [4.097, 4.097, 4.097], "principal_strains_to_fit_the_film_percent": [-4.9, -7.3], "atomic_planes": 9, "atoms_in_its_first_plane": {"N": 7}}, "on_switching": {"about": "The downward state is the upward one inverted. Each polarity has its own lowest interfaces, so these include any change in their bonding or registry, which a real electrode may not follow. The effective screening length is ε₀ times the barrier's change over the displacement field's, and is negative where that bonding outweighs the imperfect screening.", "either_electrode": {"electron_barrier_with_the_polarisation_pointing_away_less_towards_it_eV": {"r²SCAN+rVV10": -0.2, "LDA": -0.19, "RPBE": -0.2, "the_methods_agree_in_sign": "yes", "PBEsol_on_a_finer_k-mesh": -0.19, "r²SCAN+rVV10_with_spin": -0.13}, "r²SCAN+rVV10_effective_screening_length_A": -0.026}}, "polarised_upwards": {"outcome": "It stays polar, with 107% of the bulk's polarisation across its middle.", "between_the_outermost_cation_planes_A": 14.67, "barriers_at_the_bottom_and_top_eV": {"HSE06's edges on r²SCAN+rVV10's line-up": {"for_electrons": [2.05, 2.25], "for_holes": [4.08, 3.88]}, "r²SCAN+rVV10": {"for_electrons": [1.63, 1.83], "for_holes": [3.34, 3.13]}, "LDA": {"for_electrons": [1.36, 1.55], "for_holes": [2.93, 2.74]}, "RPBE": {"for_electrons": [1.52, 1.72], "for_holes": [3.04, 2.84]}, "PBEsol_on_a_finer_k-mesh": {"for_electrons": [1.42, 1.6], "for_holes": [2.96, 2.78]}, "r²SCAN+rVV10_with_spin": {"for_electrons": [1.72, 1.85], "for_holes": [3.24, 3.11]}}, "upward_field_in_the_film_MV_per_cm": {"r²SCAN+rVV10": 1.4, "LDA": 1.3, "RPBE": 1.4}, "r²SCAN+rVV10_in_the_middle": {"upward_polarisation_of_its_structure_at_no_field_uC_per_cm2": 34.2, "upward_displacement_field_uC_per_cm2": 34.9, "strain_across_the_film_percent": -0.1}, "r²SCAN+rVV10_cation_planes_from_the_bottom": {"height_A": [0.0, 2.92, 5.86, 8.8, 11.73, 14.67], "cations'_offset_above_their_layer's_anions_A": [0.18, 0.18, 0.18, 0.18, 0.18, 0.1], "that_offset_in_the_bulk_A": [0.17, 0.17, 0.17, 0.17, 0.17, 0.17], "states_at_the_Fermi_level_per_eV_and_cation": [0.014, 0.0011, 5.1e-05, 2.6e-05, 0.00069, 0.013], "cations'_mean_Bader_charge_e": [2.63, 2.66, 2.66, 2.66, 2.66, 2.6]}, "r²SCAN+rVV10_interfaces": {"bottom": {"outermost_cations_to_the_electrode's_first_plane_A": 3.55, "that_plane's_buckling_A": 1.24, "outermost_non-metals'_heights_beyond_those_cations_A": {"O": [0.61, 0.85, 1.05, 1.21]}, "contacts_from_the_film_to_the_electrode": [{"pair": "O–V", "per_nm2": 4.5, "shortest_and_mean_A": [1.84, 1.94]}, {"pair": "Hf–N", "per_nm2": 2.2, "shortest_and_mean_A": [2.82, 2.82]}, {"pair": "Hf–V", "per_nm2": 11.1, "shortest_and_mean_A": [2.99, 3.45]}], "Bader_charge_of_the_electrode's_nearer_half_e_per_nm2": 1.14, "outermost_non-metals'_mean_Bader_charges_e": {"O": -1.28}, "search": "PET-MAD relaxed 192 structures, and DFT tried 4. In J/m² over the chosen one they had 0.00, 0.25, 0.19, 0.27 in r²SCAN+rVV10, roughly, and 0.00, 0.09, 0.12, 0.12 on PET-MAD."}, "top": {"outermost_cations_to_the_electrode's_first_plane_A": 3.2, "that_plane's_buckling_A": 2.61, "outermost_non-metals'_heights_beyond_those_cations_A": {"O": [-0.1, 0.68, 0.99, 1.43]}, "contacts_from_the_film_to_the_electrode": [{"pair": "O–V", "per_nm2": 4.5, "shortest_and_mean_A": [1.9, 1.98]}, {"pair": "Hf–N", "per_nm2": 6.7, "shortest_and_mean_A": [2.24, 2.28]}, {"pair": "Hf–V", "per_nm2": 11.1, "shortest_and_mean_A": [2.96, 3.38]}], "Bader_charge_of_the_electrode's_nearer_half_e_per_nm2": -1.48, "outermost_non-metals'_mean_Bader_charges_e": {"O": -1.28}, "search": "PET-MAD relaxed 192 structures, and DFT tried 4. In J/m² over the chosen one they had 0.00, 0.10, 0.47, 0.39 in r²SCAN+rVV10, roughly, and 0.00, 0.23, 0.25, 0.30 on PET-MAD."}}, "r²SCAN+rVV10_structure": {"formula": "O48Hf24N35V28", "cell_A": [[-3.471, 6.199, 0.0], [-7.237, 0.0, 0.0], [-0.82, 3.494, 31.632]], "only_these_atoms_are_printed": "those from 0.7 Å inside the outermost cations' planes to 3.7 Å outside", "atoms_x_y_z_A": "N -9.27 6.07 -3.66; N -5.14 2.68 -3.53; V -7.80 5.59 -2.83; V -3.60 2.67 -2.65; N -3.17 0.83 -2.58; O -8.00 4.73 -1.21; O -3.44 3.93 -1.05; O -1.06 1.66 -0.85; O -5.51 1.27 -0.61; Hf -0.12 0.08 -0.25; O -5.48 5.28 -0.21; Hf -3.85 0.08 0.05; Hf -8.91 3.29 0.09; Hf -5.14 3.22 0.12; O -3.39 2.04 0.59; O -4.99 5.53 13.99; Hf -6.61 4.28 14.49; Hf -3.20 4.37 14.57; O -8.57 3.51 14.57; Hf -1.08 1.33 14.68; Hf -4.83 1.31 14.94; O -6.64 0.15 15.35; O -2.85 1.68 15.66; N -4.86 3.46 15.76; O -7.02 5.26 16.10; V -3.62 2.71 17.29; V -5.83 4.47 17.35; N -4.52 1.44 18.04; N -6.78 3.39 18.14; N -4.00 4.29 18.18; N -2.05 2.55 18.26; N -7.12 0.76 18.33; N -5.98 5.99 18.37"}}, "notes_on_the_results": {"doubts": ["In this stack, the bottom electrode's planes 1 and 2, counted from the film, rearranged, with atoms up to 1.0 Å (rms) from its crystal's sites.", "In this stack, the top electrode's planes 1 and 2, counted from the film, rearranged, with atoms up to 1.3 Å (rms) from its crystal's sites.", "In this stack, a finer k-mesh moves PBEsol's barriers by up to 0.033 eV (0.7% of its gap), and the voltage across the film from 0.123 to 0.185 V (by 51%).", "In this stack, spin moves r²SCAN+rVV10's barriers by up to 0.094 eV (1.9% of its gap), and the voltage across the film from 0.203 to 0.132 V (by 35%)."]}, "run_times": ["r²SCAN+rVV10 relaxation of the film's bulk crystal in VASP (12 atoms): 676 s on 32 vCPUs (AMD EPYC).", "r²SCAN+rVV10, PBEsol, LDA, RPBE, TASK band edges of the film's bulk crystal in VASP (12 atoms): 71 s on 32 vCPUs (AMD EPYC).", "HSE06 band edges of the film's bulk crystal in VASP (12 atoms): 1,942 s on 32 vCPUs (AMD EPYC).", "r²SCAN+rVV10 Berry phases and PBEsol optical permittivity of the film's bulk crystal in VASP (12 atoms): 841 s on 32 vCPUs (AMD EPYC).", "r²SCAN+rVV10 relaxation of an electrode's bulk crystal in VASP (8 atoms): 736 s on 16 vCPUs (AMD EPYC).", "search for an interface's structure with the learned potential PET-MAD, 2 runs (99 atoms): 595 to 732 s each on 32 vCPUs (AMD EPYC).", "first relaxation of a capacitor with the learned potential PET-MAD, 8 runs (111 to 135 atoms): 17 to 39 s each on 8 vCPUs (AMD EPYC).", "r²SCAN+rVV10 relaxation of a capacitor in VASP, with steps from PET-MAD, 9 runs (111 to 135 atoms): 2,496 to 5,159 s each on 32 vCPUs (AMD EPYC, Intel Xeon).", "r²SCAN+rVV10 single point of a capacitor in VASP, with Bader charges by critic2 (135 atoms): 1,417 s on 32 vCPUs (AMD EPYC).", "PBEsol, LDA, RPBE single points of a capacitor in VASP (135 atoms): 1,292 s on 32 vCPUs (AMD EPYC).", "PBEsol single point of a capacitor in VASP (135 atoms): 1,943 s on 32 vCPUs (AMD EPYC).", "r²SCAN+rVV10 single point of a capacitor with spin in VASP (135 atoms): 3,541 s on 32 vCPUs (AMD EPYC).", "single points of a capacitor in VASP, with no result: 2,923 s on 32 vCPUs (AMD EPYC).", "r²SCAN+rVV10 band edges and Berry phase of a crystal that repeats the film's middle in VASP (12 atoms): 86 s on 32 vCPUs (AMD EPYC)."]}